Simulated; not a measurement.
{"material": "amorphous SiO₂/largely crystalline HfO₂ with an oxide layer of 75% Ge and 25% Pm", "family": "dipole layers between amorphous silica and largely crystalline hafnia", "design": {"dopant": "Ge", "codopant": "Pm", "share": 25}, "added_cations_1e14_per_cm2": {"Ge": 5.44, "Pm": 1.81}, "method": "Learned potentials made this structure. NEP89 quenched the two films, and PET-MAD relaxed them, and then, with every mass set to 25 u, melted the middle of the stack at 5000 K, held it at 3200 K for 4.5 ps, cooled it to 1400 K in 9 ps and then to 100 K, and relaxed it. r²SCAN in our DFT code at 500 eV (PAW, Γ point, dipole correction) then relaxed it for up to 12 steps, towards 0.12 eV/Å. Atoms tagged 0 stayed where the potentials put them, and those tagged 2 moved as one body. The undoped stacks' and crystalline oxides' values were calculated beforehand in our DFT code, with the same PAW files. A threshold shift is the vacuum step of a blank, which is the same stack with a layer of HfO₂, less this stack's. The learned potential is poor for open 4f shells, so it melted La in place of Pm, and only the DFT relaxation tells the two apart. There Pm is trivalent, with its 4f electrons held in the core, so their levels are left out of the gap.", "check_against_measurements": "This method missed its check: for six elements, differences between mean shifts were 0.32 V off, where 0.25 was allowed and predicting no change gives 0.44. That supports a large change's direction, and not its size. The other quantities are unchecked. No measured shift was compared for Ge. No measured shift was compared for Pm.", "limits": "There is no silicon channel, gate metal or fixed charge, and the layer was put at the interface by hand. The potentials have no explicit long-range electrostatics. PET-MAD's energies favour large dipoles more than r²SCAN's do, so it probably exaggerates differences between layers. The slab's free faces can set its gap. The melt's height is fixed by an assumed volume for each oxide, which the added thickness mostly repeats.", "note": "This is one small glass. Its step scatters from glass to glass by 0.6 to 1.2 V, depending on the layer, so only the mean of many is a prediction. A state's shares are as our DFT code divides it among the atoms, and another division would give other shares.", "caution": "Some of these results are doubtful; see the notes after them.", "zero_of_the_shifts": "The blank only adds HfO₂ to HfO₂, which should shift nothing, yet its vacuum step lies 0.26 ± 0.05 V from that of the stack with no layer, for an unknown cause. So the zero of these shifts is unsure by about that much, and those from the blank were mostly more negative than the measured ones. This layer's mean shift is negative from the blank and positive from the stack with no layer, so the calculation doesn't show which way it moves a threshold.", "threshold_shift_of_all_cells_V": {"mean": -0.128, "standard_error": 0.075, "cells": 126, "mean_from_the_stack_with_no_layer": 0.147}, "r2SCAN": {"vacuum_step_hafnia_less_silica_eV": -0.548, "slab_gap_eV": 4.077, "highest_filled_state_shares": {"O": 0.95, "Si": 0.0, "Hf": 0.05, "Ge": 0.0, "Pm": 0.0}, "lowest_empty_state_shares": {"O": 0.62, "Si": 0.04, "Hf": 0.11, "Ge": 0.19, "Pm": 0.04}, "threshold_shift_V": -0.402, "largest_force_left_eV_per_angstrom": 0.067, "dopants": {"Ge": {"effective_coordination_number": 3.95, "oxygen_bond_angstrom": 1.747, "share_of_its_oxygens_on_Si": 0.2, "share_of_its_oxygens_on_Hf": 0.55}, "Pm": {"effective_coordination_number": 4.59, "oxygen_bond_angstrom": 2.34, "share_of_its_oxygens_on_Si": 0.8, "share_of_its_oxygens_on_Hf": 0.1}}, "Si_O_Si_bridges": 43, "oxygens_on_one_Si": 10, "O_O_bonds": 0}, "structure_from_the_learned_potentials": {"cell_angstrom": [10.5, 10.5, 29.0], "elements": "O O O O Si O O Si O O O Si O O Si O O Si O O O O O O O O O O Si O Si O Si O O Si O Si O O O O Si O Si O O Si O O Si Si Si O O Si O O O O O Si Si O Si Si O Si Si Si O O O O O O O O O O Hf Hf Hf Hf Hf O Hf O O Hf Hf O O O O O O O O Hf O O O Hf Hf O Hf O O Hf Hf O Hf O O Hf O O O O O O Hf O O Hf Hf Hf O O Hf Hf Hf O Hf O O O O O O O O O Ge O O O Ge O O Pm O O O O O Ge O Ge O O Pm Ge Ge O O", "tags": "01000010101100001000110010110110011101110110101010101000111111100011011021212121222121112212122222112212122111122221211112211211211122221111122111111111111111111111111", "positions_angstrom": [[1.927, 1.31, 7.553], [3.438, 5.246, 10.814], [3.949, 4.829, 5.781], [0.362, 1.265, 5.432], [1.901, 1.433, 5.92], [4.692, 8.739, 5.297], [4.34, 1.268, 11.871], [2.369, 4.428, 5.911], [1.806, 1.422, 12.325], [0.579, 6.617, 7.355], [9.599, 8.002, 12.742], [3.22, 1.381, 13.117], [9.398, 4.539, 7.132], [5.057, 4.369, 7.982], [8.849, 8.543, 5.977], [2.846, 0.21, 5.405], [0.974, 9.466, 11.958], [0.757, 1.27, 8.669], [10.086, 7.746, 5.256], [2.122, 8.178, 5.776], [7.272, 8.135, 13.699], [0.625, 6.221, 14.897], [7.41, 8.107, 5.344], [7.438, 3.297, 8.358], [5.826, 2.893, 10.3], [5.612, 6.641, 6.591], [5.019, 7.824, 9.329], [1.232, 6.874, 11.521], [5.364, 5.053, 6.551], [8.979, 3.616, 11.027], [3.351, 9.046, 13.345], [6.166, 9.104, 7.415], [8.04, 3.655, 6.881], [9.811, 1.008, 11.46], [10.446, 5.162, 9.437], [8.687, 8.494, 9.144], [9.86, 1.13, 7.864], [0.798, 0.476, 11.424], [3.559, 9.279, 11.714], [0.466, 2.675, 9.463], [2.357, 2.89, 5.358], [8.11, 9.959, 9.369], [6.15, 6.957, 10.115], [6.804, 4.389, 6.07], [10.494, 3.874, 10.43], [1.598, 4.3, 7.367], [2.752, 5.453, 13.19], [5.981, 8.136, 6.108], [6.097, 9.768, 11.929], [1.528, 5.65, 5.157], [4.705, 10.323, 11.223], [9.491, 1.085, 6.277], [6.109, 3.952, 9.143], [8.904, 10.156, 5.825], [3.611, 9.394, 7.603], [0.962, 7.053, 5.838], [9.815, 4.182, 13.478], [10.017, 8.241, 10.067], [7.617, 7.418, 9.712], [1.261, 0.301, 9.84], [6.226, 5.352, 9.963], [6.016, 8.325, 12.774], [2.111, 5.514, 11.64], [8.875, 8.168, 7.551], [4.966, 9.235, 8.494], [0.256, 5.11, 7.87], [1.102, 4.237, 11.526], [8.777, 8.677, 13.972], [3.306, 9.262, 6.004], [0.187, 8.115, 11.54], [4.994, 10.42, 9.628], [8.444, 2.309, 6.057], [2.564, 6.585, 23.781], [7.842, 8.201, 17.869], [2.56, 1.336, 23.784], [0.906, 9.374, 18.133], [6.062, 9.025, 23.84], [9.539, 5.559, 20.226], [4.309, 1.375, 21.83], [0.842, 2.768, 18.655], [9.563, 5.214, 22.31], [4.312, 2.628, 23.414], [0.814, 7.877, 23.412], [4.362, 6.808, 19.781], [7.811, 7.878, 23.412], [8.14, 3.053, 18.489], [9.664, 2.783, 17.133], [7.654, 0.233, 18.093], [7.812, 1.378, 21.829], [0.813, 2.627, 23.413], [7.96, 6.762, 19.747], [2.563, 9.026, 23.843], [6.083, 5.424, 20.205], [0.814, 4.099, 22.024], [0.808, 1.376, 21.828], [2.563, 3.776, 23.842], [9.561, 6.582, 23.782], [7.81, 6.627, 21.827], [3.299, 6.24, 15.821], [9.451, 9.617, 18.388], [6.061, 6.584, 23.782], [9.563, 3.773, 23.835], [8.553, 2.227, 15.58], [2.565, 10.464, 22.315], [7.712, 1.466, 19.713], [6.062, 1.335, 23.784], [6.062, 5.214, 22.311], [7.601, 2.122, 12.952], [3.495, 3.164, 18.843], [1.607, 0.742, 18.167], [4.368, 1.541, 19.697], [7.812, 9.35, 22.024], [6.062, 10.464, 22.314], [9.563, 9.022, 23.835], [6.063, 3.776, 23.839], [6.214, 4.164, 18.443], [4.31, 6.625, 21.825], [9.672, 7.964, 19.606], [2.662, 7.762, 19.684], [10.138, 0.909, 17.47], [6.045, 2.739, 19.855], [4.312, 4.098, 22.024], [4.312, 7.876, 23.412], [2.732, 1.201, 16.666], [8.981, 4.987, 16.094], [7.813, 2.628, 23.412], [7.982, 6.699, 16.38], [4.581, 1.698, 16.056], [4.312, 9.348, 22.025], [4.711, 5.749, 18.039], [6.074, 9.484, 18.337], [0.893, 6.826, 19.701], [9.564, 10.464, 22.312], [0.816, 9.35, 22.025], [2.563, 5.213, 22.312], [7.812, 4.1, 22.023], [6.042, 0.168, 20.158], [4.839, 8.392, 17.164], [2.674, 0.493, 19.906], [9.323, 0.192, 20.097], [2.538, 5.231, 20.218], [9.563, 1.332, 23.785], [0.811, 6.625, 21.827], [5.982, 8.006, 19.736], [7.722, 1.179, 14.509], [2.168, 8.153, 13.925], [5.828, 7.138, 11.701], [5.468, 3.245, 16.825], [8.335, 3.765, 12.722], [4.734, 8.306, 13.767], [4.933, 0.658, 17.903], [7.825, 1.284, 10.497], [6.119, 0.784, 15.066], [9.117, 8.06, 15.417], [8.708, 10.299, 13.999], [3.798, 2.538, 14.067], [0.661, 3.458, 15.935], [2.258, 6.514, 14.493], [6.19, 6.377, 15.677], [4.757, 6.765, 16.574], [6.983, 4.781, 12.866], [1.148, 5.49, 18.191], [4.921, 4.151, 12.212], [1.989, 4.096, 18.889], [10.358, 4.68, 15.048], [7.572, 5.661, 18.11], [3.289, 0.016, 14.01]]}, "structure_after_r2SCAN": {"cell_angstrom": [10.5, 10.5, 29.0], "elements": "O O O O Si O O Si O O O Si O O Si O O Si O O O O O O O O O O Si O Si O Si O O Si O Si O O O O Si O Si O O Si O O Si Si Si O O Si O O O O O Si Si O Si Si O Si Si Si O O O O O O O O O O Hf Hf Hf Hf Hf O Hf O O Hf Hf O O O O O O O O Hf O O O Hf Hf O Hf O O Hf Hf O Hf O O Hf O O O O O O Hf O O Hf Hf Hf O O Hf Hf Hf O Hf O O O O O O O O O Ge O O O Ge O O Pm O O O O O Ge O Ge O O Pm Ge Ge O O", "tags": "01000010101100001000110010110110011101110110101010101000111111100011011021212121222121112212122222112212122111122221211112211211211122221111122111111111111111111111111", "positions_angstrom": [[1.927, 1.31, 7.553], [3.425, 5.023, 10.689], [3.949, 4.829, 5.781], [0.362, 1.265, 5.432], [1.901, 1.433, 5.92], [4.692, 8.739, 5.297], [4.29, 1.226, 11.834], [2.369, 4.428, 5.911], [1.748, 1.375, 12.29], [0.579, 6.617, 7.355], [9.655, 7.854, 12.697], [3.154, 1.316, 13.076], [9.398, 4.539, 7.132], [5.057, 4.369, 7.982], [8.849, 8.543, 5.977], [2.846, 0.21, 5.405], [0.966, 9.412, 11.935], [0.757, 1.27, 8.669], [10.086, 7.746, 5.256], [2.122, 8.178, 5.776], [7.296, 8.013, 13.63], [0.621, 5.996, 14.647], [7.41, 8.107, 5.344], [7.438, 3.297, 8.358], [5.838, 2.859, 10.282], [5.612, 6.641, 6.591], [5.013, 7.81, 9.306], [1.333, 6.85, 11.402], [5.364, 5.053, 6.551], [8.925, 3.543, 10.964], [3.346, 8.969, 13.326], [6.166, 9.104, 7.415], [8.04, 3.655, 6.881], [9.772, 0.935, 11.394], [10.429, 5.142, 9.433], [8.678, 8.506, 9.143], [9.86, 1.13, 7.864], [0.758, 0.414, 11.388], [3.564, 9.224, 11.698], [0.479, 2.666, 9.47], [2.357, 2.89, 5.358], [8.103, 9.972, 9.352], [6.144, 6.94, 10.101], [6.804, 4.389, 6.07], [10.455, 3.852, 10.428], [1.598, 4.3, 7.367], [2.872, 5.421, 13.047], [5.981, 8.136, 6.108], [6.092, 9.732, 11.93], [1.528, 5.65, 5.157], [4.706, 10.277, 11.22], [9.491, 1.085, 6.277], [6.107, 3.946, 9.144], [8.904, 10.156, 5.825], [3.611, 9.394, 7.603], [0.962, 7.053, 5.838], [9.696, 3.98, 13.417], [10.024, 8.219, 10.034], [7.607, 7.442, 9.722], [1.258, 0.272, 9.814], [6.268, 5.348, 9.922], [6.014, 8.273, 12.756], [2.149, 5.444, 11.533], [8.875, 8.168, 7.551], [4.966, 9.235, 8.494], [0.256, 5.11, 7.87], [1.032, 4.248, 11.548], [8.814, 8.515, 13.925], [3.306, 9.262, 6.004], [0.226, 8.042, 11.486], [5.006, 10.41, 9.627], [8.444, 2.309, 6.057], [2.509, 6.27, 23.65], [7.764, 7.957, 17.745], [2.505, 1.021, 23.653], [0.857, 9.11, 17.966], [6.006, 8.71, 23.708], [9.477, 5.261, 20.084], [4.254, 1.06, 21.698], [0.801, 2.494, 18.516], [9.507, 4.899, 22.178], [4.257, 2.314, 23.283], [0.758, 7.562, 23.28], [4.32, 6.533, 19.663], [7.756, 7.563, 23.28], [8.115, 2.791, 18.375], [9.636, 2.54, 17.012], [7.604, -0.022, 17.962], [7.756, 1.063, 21.698], [0.757, 2.312, 23.281], [7.922, 6.484, 19.626], [2.507, 8.711, 23.712], [6.028, 5.128, 20.075], [0.758, 3.784, 21.892], [0.753, 1.062, 21.696], [2.507, 3.462, 23.71], [9.505, 6.267, 23.65], [7.754, 6.313, 21.696], [3.233, 6.014, 15.738], [9.412, 9.346, 18.228], [6.005, 6.269, 23.65], [9.507, 3.458, 23.704], [8.477, 2.064, 15.46], [2.509, 10.149, 22.184], [7.677, 1.19, 19.584], [6.006, 1.02, 23.653], [6.006, 4.899, 22.179], [7.557, 1.929, 12.814], [3.456, 2.877, 18.716], [1.557, 0.473, 18.021], [4.322, 1.258, 19.577], [7.756, 9.036, 21.892], [6.007, 10.149, 22.183], [9.507, 8.707, 23.704], [6.007, 3.461, 23.707], [6.196, 3.893, 18.332], [4.254, 6.31, 21.693], [9.629, 7.664, 19.426], [2.602, 7.458, 19.579], [10.078, 0.657, 17.307], [6.008, 2.444, 19.711], [4.256, 3.784, 21.893], [4.256, 7.561, 23.28], [2.682, 0.972, 16.535], [8.996, 4.832, 16.006], [7.757, 2.314, 23.281], [7.922, 6.492, 16.261], [4.546, 1.456, 15.974], [4.257, 9.034, 21.894], [4.664, 5.468, 17.921], [6.035, 9.214, 18.235], [0.84, 6.522, 19.57], [9.508, 10.149, 22.181], [0.76, 9.035, 21.894], [2.507, 4.899, 22.18], [7.756, 3.785, 21.891], [5.993, -0.117, 20.029], [4.765, 8.127, 17.093], [2.635, 0.205, 19.742], [9.285, -0.105, 19.951], [2.466, 4.92, 20.088], [9.507, 1.017, 23.653], [0.756, 6.31, 21.696], [5.936, 7.725, 19.631], [7.686, 0.992, 14.383], [2.181, 8.051, 13.91], [5.79, 7.107, 11.673], [5.433, 3.003, 16.709], [8.216, 3.614, 12.657], [4.746, 8.273, 13.766], [4.905, 0.394, 17.767], [7.852, 1.316, 10.416], [6.072, 0.59, 14.905], [9.122, 7.864, 15.364], [8.746, 10.138, 13.971], [3.763, 2.49, 13.98], [0.627, 3.227, 15.794], [2.263, 6.379, 14.384], [6.132, 6.173, 15.553], [4.707, 6.508, 16.483], [6.833, 4.579, 12.803], [1.116, 5.21, 18.036], [4.813, 3.912, 12.152], [1.955, 3.816, 18.735], [10.341, 4.483, 14.944], [7.509, 5.425, 17.969], [3.246, -0.046, 13.966]]}, "notes_on_the_results": {"known_limit": "Where our DFT code holds a lanthanide's 4f shell in the core, it uses pslibrary's PAW files with an added f projector. That projector was set by agreement with VASP, so a repeat in VASP isn't wholly independent. "}, "run_times": ["melt and quench of 2 cells with the learned potential PET-MAD, 64 runs (167 atoms): 2,065 to 4,726 s each on 4 vCPUs (AMD EPYC, Intel Xeon).", "r²SCAN relaxation in our DFT code, 127 runs (167 atoms): 105 to 1,175 s each on 16 vCPUs (AMD EPYC, Intel Xeon).", "HSE06 single point in our DFT code, 4 runs (167 atoms): 451 to 855 s each on 16 vCPUs (AMD EPYC)."]}